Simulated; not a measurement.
{"formula": "TiS3", "space_group": "P2_1/m", "property": "vacancy", "of": {"defect": "S vacancy", "site": ["S", "2e", 0.0293, 0.25, 0.822], "charge": 0}, "method": {"name": "r²SCAN+rVV10 supercell, relaxed in a fixed cell", "program": "dft", "known_error": "In 25 pure metals the vacancy's energy was 0.3 eV from the measured one on average and up to 1.1 eV off, and five vacancies other than O's in compounds with a gap were 0.2 to 1.1 eV too low; no alloy or metallic compound was checked, and of magnetic compounds only two oxides, whose O vacancies were 0.3 and 0.9 eV too high."}, "notes": ["It is in a supercell of 64 atoms that repeats every 11.1 Å.", "In the compound the chemical potential of S is at most its element's, and wherever it is lower, the vacancy costs less by as much.", "Only the neutral defect was calculated, though in a crystal with a gap a charged one may cost less.", "An element's sites are numbered in the order in which the structure lists them."], "caution": "The crystal's structure or ground state is in some doubt; see the notes after the results.", "structure": {"cell": {"a": 4.996, "b": 3.402, "c": 8.818, "beta": 97.44}, "sites": [["Ti", "2e", 0.2155, 0.25, 0.3476], ["S", "2e", 0.0293, 0.25, 0.822], ["S", "2e", 0.6227, 0.25, 0.8254], ["S", "2e", 0.7381, 0.25, 0.4498]], "relaxed_in": "r²SCAN+rVV10", "starting_structure": "a measured one from the Crystallography Open Database"}, "values": {"formation_energy_with_its_atom_put_in_its_element_eV": 0.38, "the_same_with_no_atom_moved_eV": 1.18, "element_as": "orthorhombic S₈ (space group Fddd)", "change_of_net_moment_muB": 0.0}, "ground_state": {"method": "r²SCAN+rVV10", "program": "dft", "energy_above_hull_meV_per_atom": 0, "magnetic_order": "none"}, "notes_on_the_results": {"notes": ["Of the sites that DFT relaxed, the cheapest is S1.", "Relaxing moves the nearest atom, S, by 1.05 Å inwards. The distances that shorten by 0.4 Å or more, to under 3.6 Å, are 2 S–S from 3.96 to 3.51 Å.", "The crystal's gap in r²SCAN+rVV10 is 0.48 eV, and the vacancy leaves no level deep in it, and no free electrons or holes.", "A learned potential (PET-OMat) gave DFT its first guesses, and found no other low minimum by pushing the atoms around this vacancy. From the undistorted crystal, DFT reached the same energy. Also relaxed: S2, at the same energy (its largest move is S's 1.01 Å). A further site was relaxed only with that potential, which puts S3 higher, though it can misrank them.", "The remaining notes are on the crystal's structure and ground state.", "Learned potentials relaxed some other structures of this formula and put them higher, and DFT didn't calculate them, so one may still be lower.", "In r²SCAN+rVV10, a gap as narrow as this crystal's is often half the real one, or less."]}, "run_times": {"this_property": ["The learned potential PET-OMat, relaxations of a supercell with a vacancy (63 atoms, 3 defect positions): 47 s on 16 vCPUs (AMD EPYC).", "r²SCAN+rVV10 relaxation in a fixed cell, 5 runs (2×2×2 k-mesh): from 93 s (63 atoms, 4 steps) to 4.9 min (63 atoms, 10 steps) on 16 vCPUs (AMD EPYC), summing to 15 min.", "r²SCAN+rVV10 single point, 12 runs (63 atoms): from 41 s (2×2×2 k-mesh) to 3.1 min (2×2×2 k-mesh, spin-polarised) on 16 vCPUs, summing to 18 min.", "r²SCAN+rVV10 single point, 2 runs (8 atoms): 11 s (64 k-points) and 20 s (288 k-points) on 4 vCPUs (Intel Xeon).", "Together these used 9.1 vCPU-hours.", "Its runs, timed or not, include those on the perfect crystal, but not any shared ones behind its element's energy."]}}